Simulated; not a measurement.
{"formula": "Tl3Sc3ZrTe8", "space_group": "R-3m", "property": "orbital make-up of the electronic states", "method": {"name": "r²SCAN+rVV10, with Löwdin's projections of the states", "program": "our DFT code", "known_error": "In our tests on 61 crystals, our DFT code and VASP agreed within 0.05 eV on a centre and 1 point on a share nine times in ten, but another choice of orbitals often changes a share by 10 to 60% of itself, and typically moves a centre by 0.1 eV, or by 0.3 for an early metal's d and 0.7 for a metal's p."}, "notes": ["Our DFT code projects the states on free atoms' orbitals, made orthogonal by Löwdin's method, and our own script averages over energy, so counts and shares are approximate.", "A shell's centre is the mean energy of the middle 80% of its filled states, over all its element's atoms, and its marks are the means around their 10% and 90% points. Its count includes its share of the bonds, so a formally empty shell has one too.", "Energies are from the valence-band top, and states are counted down to −17 eV. A shell may have gaps between its marks, so its centre is a mean and needn't be a level. Weight in a distant band can pull a mark far out, and the centre too.", "The shares of the highest filled and the lowest empty state are means over any states that are degenerate with them. Those within 0.3 eV can differ, since a flatter band nearby can outweigh that state.", "The rest of the states lies in shells that aren't named, such as most elements' outer s, or in no orbital, as between the atoms. Most metals' empty p shells aren't projected on, so their neighbours' counts and shares take in part of that weight.", "The d shell of Sc is wide enough to take in part of the neighbours' states, so its weight in the filled states can be too high.", "These states are calculated without spin–orbit coupling, which would split Te 5p and Tl 6p, and could mix or swap the make-up of the band edges.", "The remaining notes are on the crystal's structure and ground state.", "With spin–orbit coupling a gap in r²SCAN+rVV10 is usually too narrow, so it needn't be nearer the real one than the gap without."], "caution": "The crystal's structure or ground state is in some doubt; see the notes after the results.", "structure": {"cell": {"a": 8.335, "c": 24.3}, "sites": [["Tl", "9d", 0.5, 0, 0.5], ["Sc", "9e", 0.5, 0, 0], ["Zr", "3a", 0, 0, 0], ["Te", "6c", 0, 0, 0.2651], ["Te", "18h", 0.1662, 0.8338, 0.5976]], "relaxed_in": "r²SCAN+rVV10", "starting_structure": "a calculated one from the Alexandria database"}, "values": {"filled_shells": {"Tl 6s": {"electrons_per_atom": 1.9, "centre_eV": -5.59, "lower_mark_eV": -7.1, "upper_mark_eV": -1.9}, "Tl 6p": {"electrons_per_atom": 1.1, "centre_eV": null, "lower_mark_eV": null, "upper_mark_eV": -2.3}, "Sc 3d": {"electrons_per_atom": 1.7, "centre_eV": -2.79, "lower_mark_eV": null, "upper_mark_eV": -1.7}, "Zr 4d": {"electrons_per_atom": 2.7, "centre_eV": -3.16, "lower_mark_eV": null, "upper_mark_eV": -1.9}, "Te 5s": {"electrons_per_atom": 1.7, "centre_eV": -11.4, "lower_mark_eV": -12.2, "upper_mark_eV": -9.8}, "Te 5p": {"electrons_per_atom": 4.6, "centre_eV": -2.9, "lower_mark_eV": -4.7, "upper_mark_eV": -1.5}}, "shares_within_0.3_eV_of_the_valence_band_top_percent": {"Te 5p": 72, "Tl 6s": 21, "Sc 3d": 3, "Tl 6p": 2, "Zr 4d": 1, "Te 5s": 1, "the rest": 2}, "shares_within_0.3_eV_of_the_conduction_band_bottom_percent": {"Zr 4d": 47, "Sc 3d": 34, "Te 5p": 8, "Tl 6p": 2, "Te 5s": 1, "the rest": 6}, "shares_of_the_highest_filled_state_percent": {"Te 5p": 76, "Tl 6s": 22, "the rest": 1}, "shares_of_the_lowest_empty_state_percent": {"Zr 4d": 47, "Sc 3d": 38, "Tl 6p": 5, "Te 5p": 3, "the rest": 6}}, "ground_state": {"method": "r²SCAN+rVV10", "program": "our DFT code", "energy_above_hull_meV_per_atom": 12, "magnetic_order": "none"}, "notes_on_the_results": {"notes": ["Part of Tl 6p lies far down, among the s bands, which pull its lower mark down to −11.6 eV, and can pull its centre too, which comes out at −5.20 eV, so neither is given as a value.", "Part of Sc 3d lies far down, among the s bands, which pull its lower mark down to −7.4 eV, so that isn't given as a value.", "Part of Zr 4d lies far down, among the s bands, which pull its lower mark down to −7.7 eV, so that isn't given as a value.", "The remaining notes are on the crystal's structure and ground state.", "In r²SCAN+rVV10, a gap as narrow as this crystal's is often half the real one, or less.", "Spin–orbit coupling takes the ground state's density of states at the Fermi level from 0.00 to 0.03 per eV per atom."]}, "run_times": {"this_property": ["Our DFT code, r²SCAN+rVV10 single point with density of states (15 atoms, 5×5×5 k-mesh, 8×8×8 k-mesh for the density of states): 67 s on 16 vCPUs (Intel Xeon)."]}}